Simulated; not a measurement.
{"formula": "SrMgAu2Ga2", "space_group": "P-3m1", "property": "surface energy and work function", "of": {"face": "(0 0 0 1)", "terminations": ["Ga, with Au at 0.09 Å beneath it as cut", "Sr, with Ga at 2.25 Å beneath it as cut"]}, "method": {"name": "r²SCAN on a slab", "program": "dft", "known_error": "In our r²SCAN tests, work functions were 0.2 eV too low on average and up to 0.7 (37 faces of 16 crystals), and five elements' mean surface energies within 21% of measurement; compounds' are untested."}, "notes": ["The surface stress is rough: in our test on one face of a metal, it went from 0.8 to 1.9 N/m with the mesh and the thickness.", "The cut breaks 17.4 Sr–Au (3.47 Å), 17.4 Sr–Ga (3.42 Å) and 5.8 Sr–Mg (3.74 Å) bonds per nm², for the two new faces together.", "The slab's two sides differ, so its energy and stress are their means, and any pair of numbers is in the order of the terminations.", "The slab is bare and stoichiometric. A learned potential (PET-OMat) chose its cut and starting positions, from which r²SCAN relaxed it, with its middle held. A reconstruction may have been missed, and no other thickness was tried.", "The values leave out spin–orbit coupling."], "caution": "Some of these results are doubtful; see the notes after them.", "values": {"mean_surface_energy_J_per_m2": 0.96, "work_function_eV": [4.54, 3.03], "mean_tensile_surface_stress_averaged_over_directions_N_per_m": 0.1, "outer_atoms_move_out_from_slab_middle_A": [{"Ga": 0.23}, {"Sr": -0.21}]}, "structure": {"cell": {"a": 4.456, "c": 7.474}, "sites": [["Sr", "1a", 0, 0, 0], ["Mg", "1b", 0, 0, 0.5], ["Au", "2d", "1/3", "2/3", 0.3125], ["Ga", "2d", "1/3", "2/3", 0.6993]], "relaxed_in": "r²SCAN", "starting_structure": "a calculated one from the Alexandria database", "slab": {"atoms": 12, "thickness_A": 14.9, "surface_cell": {"a": 4.46, "b": 4.46, "gamma": 120.0}}}, "ground_state": {"method": "r²SCAN", "program": "dft", "energy_above_hull_meV_per_atom": 0, "magnetic_order": "none"}, "notes_on_the_results": {"notes": ["The final run, on a finer mesh than the relaxation's, leaves forces of up to 0.10 eV/Å, so the moves are rough.", "Another cut of this face gives 0.96 J/m²."]}, "run_times": {"this_property": ["The learned potential PET-OMat, first guess at the structure, which DFT may not use (6 atoms): 10 s on 4 vCPUs (AMD EPYC).", "The learned potential PET-OMat, screening and relaxations of candidate slabs, 3 runs (at most 112 atoms): from 35 s (1 face) to 2.1 min (12 faces) on 16 vCPUs (Intel Xeon), summing to 3.3 min.", "r²SCAN relaxation in a fixed cell, 7 runs (cell with vacuum): from 13 s (12 atoms, 81 k-points, 5 steps) to 2.6 min (48 atoms, 27 k-points, 6 steps) on 16 vCPUs, summing to 9.9 min.", "r²SCAN single point, 4 runs: from 32 s (6 atoms, 1,521 k-points) to 2.0 min (6 atoms, 1,768 k-points) on 4 vCPUs (Intel Xeon), summing to 5.4 min.", "r²SCAN single point, 10 runs: from 28 s (12 atoms, 819 k-points) to 2.5 min (30 atoms, 91 k-points, cell with vacuum) on 16 vCPUs, summing to 14 min.", "Together these used 7.6 vCPU-hours.", "These runs were for 7 cuts of its faces together."]}}